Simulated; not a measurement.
{"formula": "CoTiO3", "space_group": "R-3", "property": "the gap and the moments in HISS, a hybrid with two range separations", "method": {"name": "a middle-range hybrid, starting from the crystal as relaxed in r²SCAN+U (U = 2.3 eV on Co and 1.4 eV on Ti)", "program": "dft", "run_in": "HISS", "in_general": "HISS has exact exchange only at middle range (Lucero et al., 2012). Spin–orbit coupling and zero-point motion are left out. Allowing for those, in our tests it usually beat HSE06 in main-group semiconductors above 1.5 eV (tetrahedral ones mostly within 0.3), copper and silver halides, and wide-gap ionic crystals, though there it stays too narrow. Narrower gaps were too wide, and transition-metal oxides' by up to 3 eV. The DFT code gives the levels and the moments, and our own scripts find the band edges among them.", "caveats": ["The authors of HISS fitted its three parameters partly to the band gaps of a small set of solids, and this crystal may have been among them."]}, "notes": ["The DFT code calculated the crystal as relaxed in r²SCAN+U, with no atom moved and in its magnetic order, in HISS, which has exact exchange only at middle range, on PBE: at most 36%, where two electrons are 0.8 Å apart, and none where they meet or are far apart."], "structure": {"cell": {"a": 5.08, "c": 13.897}, "sites": [["Co", "6c", 0, 0, 0.1432], ["Ti", "6c", 0, 0, 0.3546], ["O", "18f", 0.0183, 0.3719, 0.9208]], "relaxed_in": "r²SCAN+U (U = 2.3 eV on Co and 1.4 eV on Ti)", "starting_structure": "a measured one from the Crystallography Open Database"}, "values": {"band_gap_by_HISS_in_eV": 4.71, "excess_of_the_least_direct_gap_over_the_band_gap_by_HISS_in_eV": 0.03}, "notes_on_the_results": {"notes": ["Band gap (HISS): 4.71 eV, indirect. The least direct gap is 4.74 eV. That is in the zone of the magnetic cell, which is twice as large as the crystal's primitive cell and folds its bands. r²SCAN+U's own gap is 2.88 eV, and its least direct gap is 2.90 eV.", "Moments in HISS: Co 2.62 (2.59 before) μB, with a net moment of 0.00 μB per formula unit."]}, "run_times": {"this_calculation": ["HISS single point (20 atoms, 32 k-points, spin-polarised): 1.8 min on 16 vCPUs (AMD EPYC)."]}}